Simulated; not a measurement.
{"material": "amorphous Si₆₈N₂₄O₈ at 2.502 g/cm³", "family": "covalent amorphous films", "design": {"base": "Si", "second": "N", "second_percent": 24, "third": "O", "third_percent": 8, "fourth": null, "fourth_percent": 0, "packing": 97}, "nominal_atomic_percent": {"N": 24.0, "O": 8.0, "Si": 68.0}, "method": "One cell of this glass, which learned potentials quenched from the melt and DFT then relaxed. One cell's values scatter about the glass's. Springs hindered gas molecules from forming while it was hot, and where there is Si they also hinder any O from bonding to C or H. The density is an input. So fast a quench leaves far more dangling bonds than a real film has, and the composition may really crystallise or unmix. VASP then calculated the cells in r²SCAN+rVV10 at one k-point, without spin. A cell counts as relaxed if no force is over 0.15 eV/Å. A learned potential proposes how the ions follow a strain or a field, and directions in which it slides are pinned. That can leave one cell's modulus a fifth too high. The moduli are Voigt's averages, an upper bound. Neighbours are counted within 0.4 Å of the sum of their covalent radii but not across four-membered rings, and their means are over the atoms other than hydrogen. The mean bond length averages each kind of bond's median, and leaves out bonds to hydrogen. The formation energy is from the elements' crystals and molecules, whose runs had their own cutoff and k-meshes, with no correction. The electrons' responses are plain r²SCAN's. The spectrum is of independent electrons on a finer mesh, with the empty bands raised by HSE06's shift. The index is at 633 nm, from ε∞ in a finite field, with that spectrum's dispersion. A defect's absorption can pull a cell's index below √ε∞.", "check_against_measurements": {"summary": "Against measurements on deposited films, at their measured densities, this method's mean error, and its root-mean-square error in a change, were: Young's modulus 15% high and 31% (9 cases, and 4 with no value); index 31% high and 76% (10 cases, and 7 with no value); dielectric constant κ 4% low and 23% (13 cases, and 1 with no value). Over amorphous materials of all sorts, they were 1% high and 2% for 50 bond lengths, and 1% high and 13% for 53 coordination numbers. The index did no better than predicting no change. No formation energy or thermal conductivity was compared.", "properties": {"Young's modulus": {"bar": "missed, with an error in a change of 31%, against a bar of 22% and 143% for predicting no change", "least_change_taken_as_resolved": "37%"}, "dielectric constant κ": {"bar": "missed, with an error in a change of 23%, against a bar of 15% and 40% for predicting no change", "least_change_taken_as_resolved": "27%"}, "mean bond length": {"bar": "missed, with an error in a change of 2.7% among films, against a bar of 2% and 22% for predicting no change", "least_change_taken_as_resolved": "4%"}, "mean coordination number": {"bar": "missed, with an error in a change of 13% (15% among films), against a bar of 10% and 69% for predicting no change", "least_change_taken_as_resolved": "17%"}}, "failed": {"refractive index": "an error in a change of 76%, against a bar of 3.5% and 18% for predicting no change"}}, "doubts": ["Its gap in r²SCAN is under 0.25 eV on the spectrum's finer mesh, and defect levels often inflate such a cell's ε∞, which here is 10.1."], "atoms_in_the_cell": {"N": 24, "O": 8, "Si": 68}, "density_g_per_cm3": 2.502, "youngs_modulus_gpa": 143.17, "mean_coordination": 3.58, "mean_bond_length_angstrom": 2.052, "formation_energy_ev_per_atom": -0.592, "pressure_gpa": -1.242, "static_dielectric_constant": 13.289, "refractive_index": 3.248, "bulk_modulus_gpa": 87.837, "shear_modulus_gpa": 58.278, "electronic_dielectric_constant": 10.105, "hse06_gap_between_levels_at_gamma_ev": 0.73, "failures": [], "structure_from_the_learned_potential": {"cubic_cell_side_angstrom": 11.636, "positions_angstrom": {"N": [[1.342, 0.901, 3.394], [9.983, 0.31, 3.672], [1.132, 2.563, 1.092], [9.581, 5.236, 1.412], [1.569, 2.203, 5.909], [5.09, 2.54, 11.231], [10.872, 2.903, 4.265], [0.523, 7.506, 11.2], [3.584, 1.224, 1.578], [5.741, 5.212, 11.426], [0.555, 10.642, 5.261], [10.311, 3.438, 11.085], [1.84, 3.652, 3.473], [3.35, 4.141, 1.069], [7.618, 3.184, 0.758], [2.339, 8.123, 1.73], [3.105, 6.491, 11.32], [7.164, 3.543, 9.668], [0.959, 5.514, 1.507], [8.104, 2.394, 3.473], [4.63, 10.123, 1.456], [6.403, 0.701, 1.752], [5.477, 3.098, 2.36], [10.048, 2.291, 1.606]], "O": [[2.676, 9.861, 7.145], [6.07, 1.57, 5.082], [5.117, 9.041, 6.565], [4.611, 11.52, 3.733], [7.259, 9.89, 7.755], [6.67, 10.62, 5.237], [4.869, 10.536, 8.719], [4.459, 11.59, 6.34]], "Si": [[1.187, 10.568, 6.911], [7.54, 11.217, 1.006], [10.646, 4.443, 9.718], [8.54, 2.157, 7.081], [3.57, 8.158, 10.581], [10.184, 11.127, 9.238], [9.445, 4.226, 7.706], [1.477, 5.215, 7.182], [10.427, 7.995, 11.36], [0.953, 2.387, 4.295], [11.166, 8.05, 3.015], [5.944, 8.357, 10.576], [7.187, 7.431, 2.491], [4.282, 5.582, 0.656], [7.01, 6.321, 10.788], [1.005, 1.235, 7.259], [4.235, 10.252, 7.237], [6.202, 9.29, 1.129], [4.085, 4.016, 8.233], [11.016, 5.778, 2.314], [2.67, 5.947, 9.359], [1.255, 10.84, 0.577], [9.273, 3.636, 0.814], [7.959, 0.026, 10.248], [1.258, 4.122, 9.279], [7.393, 2.534, 5.081], [3.343, 6.9, 4.521], [3.555, 6.601, 7.016], [10.945, 5.578, 6.415], [3.071, 4.512, 4.381], [4.312, 2.709, 1.126], [2.699, 3.473, 6.392], [11.246, 2.225, 0.314], [0.306, 0.51, 10.502], [6.719, 9.355, 6.298], [9.287, 10.762, 2.538], [1.86, 1.103, 1.732], [5.153, 4.419, 3.445], [5.472, 0.094, 5.079], [5.632, 5.386, 7.215], [1.774, 4.015, 1.769], [1.975, 1.838, 9.332], [10.066, 7.544, 7.362], [3.141, 9.423, 0.823], [10.946, 9.706, 1.285], [9.451, 9.105, 4.218], [9.794, 1.972, 3.273], [8.358, 7.798, 5.764], [10.516, 4.708, 4.303], [10.292, 0.655, 7.18], [1.303, 7.904, 9.652], [11.419, 9.252, 8.313], [6.429, 3.633, 11.215], [9.699, 6.678, 9.5], [6.582, 4.675, 5.212], [1.309, 10.831, 3.75], [6.975, 2.313, 2.142], [8.707, 6.64, 0.808], [7.036, 1.916, 8.968], [5.001, 6.574, 2.665], [4.802, 0.083, 2.121], [1.659, 6.886, 0.694], [6.456, 10.159, 9.175], [10.437, 11.036, 5.13], [8.242, 5.993, 4.317], [4.541, 2.147, 9.584], [1.835, 8.416, 3.38], [7.458, 5.062, 8.804]]}}, "structure_relaxed_by_dft": {"cubic_cell_side_angstrom": 11.636, "positions_angstrom": {"N": [[1.321, 0.876, 3.368], [10.014, 0.32, 3.684], [1.111, 2.557, 1.074], [9.602, 5.22, 1.454], [1.579, 2.143, 5.874], [5.062, 2.518, 11.222], [10.863, 2.933, 4.256], [0.605, 7.528, 11.197], [3.571, 1.211, 1.587], [5.757, 5.195, 11.434], [0.602, 10.659, 5.294], [10.262, 3.461, 11.088], [1.829, 3.637, 3.453], [3.346, 4.133, 1.061], [7.602, 3.171, 0.754], [2.365, 8.143, 1.727], [3.162, 6.494, 11.309], [7.077, 3.478, 9.627], [0.971, 5.526, 1.504], [8.101, 2.384, 3.467], [4.651, 10.128, 1.417], [6.398, 0.702, 1.75], [5.462, 3.08, 2.363], [10.046, 2.287, 1.605]], "O": [[2.691, 9.892, 7.152], [6.062, 1.575, 5.062], [5.141, 9.055, 6.553], [4.611, 11.501, 3.724], [7.278, 9.921, 7.742], [6.69, 10.631, 5.22], [4.899, 10.528, 8.725], [4.473, 11.589, 6.335]], "Si": [[1.187, 10.566, 6.969], [7.564, 11.24, 1.015], [10.527, 4.565, 9.767], [8.533, 2.156, 7.084], [3.614, 8.163, 10.551], [10.185, 11.087, 9.247], [9.351, 4.255, 7.754], [1.431, 5.176, 7.252], [10.525, 7.955, 11.367], [0.941, 2.381, 4.279], [11.185, 8.086, 3.01], [5.986, 8.315, 10.579], [7.192, 7.407, 2.431], [4.313, 5.568, 0.661], [7.071, 6.277, 10.705], [0.987, 1.24, 7.261], [4.256, 10.255, 7.244], [6.24, 9.288, 1.128], [4.099, 4.015, 8.156], [11.044, 5.782, 2.334], [2.654, 5.83, 9.398], [1.257, 10.832, 0.532], [9.248, 3.632, 0.835], [7.964, 0.027, 10.247], [1.142, 4.158, 9.38], [7.397, 2.527, 5.075], [3.391, 6.907, 4.526], [3.552, 6.671, 7.053], [10.915, 5.573, 6.499], [3.044, 4.523, 4.37], [4.298, 2.695, 1.119], [2.623, 3.49, 6.376], [11.213, 2.236, 0.295], [0.286, 0.519, 10.49], [6.746, 9.363, 6.285], [9.314, 10.77, 2.546], [1.845, 1.09, 1.701], [5.131, 4.392, 3.449], [5.477, 0.093, 5.068], [5.622, 5.436, 7.146], [1.773, 4.009, 1.749], [1.919, 1.88, 9.335], [10.071, 7.561, 7.39], [3.162, 9.42, 0.786], [10.958, 9.703, 1.264], [9.492, 9.116, 4.253], [9.791, 1.977, 3.269], [8.387, 7.809, 5.786], [10.539, 4.738, 4.348], [10.296, 0.675, 7.212], [1.384, 7.857, 9.625], [11.454, 9.203, 8.338], [6.405, 3.614, 11.202], [9.432, 6.906, 9.585], [6.595, 4.658, 5.193], [1.463, 10.86, 3.861], [6.965, 2.311, 2.135], [8.725, 6.589, 0.751], [6.992, 1.857, 8.951], [5.012, 6.545, 2.669], [4.803, 0.078, 2.106], [1.71, 6.886, 0.69], [6.484, 10.129, 9.18], [10.472, 11.06, 5.153], [8.257, 6.007, 4.325], [4.497, 2.158, 9.571], [1.866, 8.386, 3.378], [7.324, 5.017, 8.756]]}}, "run_times": ["melt and quenches on learned NEPs in LAMMPS, and an anneal on PET-MAD-S 1.6, 6 runs (100 atoms): 3,524 to 4,497 s each on 4 vCPUs (AMD EPYC).", "r²SCAN+rVV10 relaxation in VASP, 6 runs (100 atoms): 404 to 1,437 s each on 16 vCPUs (AMD EPYC).", "r²SCAN response to a field in VASP, 4 runs (100 atoms): 1,629 to 5,036 s each on 16 vCPUs (AMD EPYC).", "r²SCAN response to a field in VASP (again, by damped steps, as the Born charges had missed their sum rule) (100 atoms): 1,912 s on 16 vCPUs (Intel Xeon).", "r²SCAN+rVV10 force constants in VASP, 4 runs (100 atoms): 609 to 1,153 s each on 16 vCPUs (AMD EPYC, Intel Xeon).", "r²SCAN+rVV10 elastic constants in VASP, 6 runs (100 atoms): 736 to 1,307 s each on 16 vCPUs (AMD EPYC, Intel Xeon).", "HSE06 levels in VASP, 4 runs (100 atoms): 98 to 134 s each on 16 vCPUs (AMD EPYC, Intel Xeon).", "r²SCAN optical spectrum in VASP, 4 runs (100 atoms): 384 to 528 s each on 16 vCPUs (AMD EPYC, Intel Xeon)."]}